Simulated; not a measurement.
{"formula": "CuHg2AlSe4", "space_group": "I-4", "property": "orbital make-up of the electronic states", "method": {"name": "r²SCAN+rVV10, with Löwdin's projections of the states", "program": "our DFT code", "known_error": "In our tests on 61 crystals, our DFT code and VASP agreed within 0.05 eV on a centre and 1 point on a share nine times in ten, but another choice of orbitals often changes a share by 10 to 60% of itself, and typically moves a centre by 0.1 eV, or by 0.3 for an early metal's d and 0.7 for a metal's p."}, "notes": ["Our DFT code projects the states on free atoms' orbitals, made orthogonal by Löwdin's method, and our own script averages over energy, so counts and shares are approximate.", "A shell's centre is the mean energy of the middle 80% of its filled states, over all its element's atoms, and its marks are the means around their 10% and 90% points. Its count includes its share of the bonds, so a formally empty shell has one too.", "Energies are from the valence-band top, and states are counted down to −12 eV, or −17 for Hg 5d, Al 3p and Se 4p. A shell may have gaps between its marks, so its centre is a mean and needn't be a level. Weight in a distant band can pull a mark far out, and the centre too.", "The shares of the highest filled and the lowest empty state are means over any states that are degenerate with them. Those within 0.3 eV can differ, since a flatter band nearby can outweigh that state.", "These states are calculated without spin–orbit coupling, which would split Hg 5d and Se 4p, and could mix or swap the make-up of the band edges.", "The remaining notes are on the crystal's structure and ground state.", "The ground state's two gaps alone don't show whether spin–orbit coupling has inverted the bands.", "r²SCAN+rVV10 puts Cu's and Ag's filled d levels too high, so such a compound's gap is typically 0.6 to 1.1 eV too narrow, and can close."], "caution": "Some of these results are doubtful; see the notes after them.", "structure": {"cell": {"a": 5.885, "c": 11.475}, "sites": [["Cu", "2a", 0, 0, 0], ["Hg", "2b", 0, 0, 0.5], ["Hg", "2c", 0, 0.5, 0.25], ["Al", "2d", 0, 0.5, 0.75], ["Se", "8g", 0.21, 0.2506, 0.8758]], "relaxed_in": "r²SCAN+rVV10", "starting_structure": "a calculated one from the Alexandria database"}, "values": {"filled_shells": {"Cu 3d": {"electrons_per_atom": 9.8, "centre_eV": -1.54, "lower_mark_eV": -3.2, "upper_mark_eV": -0.5}, "Hg 5d": {"electrons_per_atom": 10.0, "centre_eV": -7.02, "lower_mark_eV": -7.3, "upper_mark_eV": -5.7}, "Al 3p": {"electrons_per_atom": 1.7, "centre_eV": null, "lower_mark_eV": null, "upper_mark_eV": -2.0}, "Se 4p": {"electrons_per_atom": 4.8, "centre_eV": -3.28, "lower_mark_eV": -6.3, "upper_mark_eV": -0.9}}, "shares_within_0.3_eV_of_the_valence_band_top_percent": {"Se 4p": 52, "Cu 3d": 40, "Hg 5d": 3, "Al 3p": 1, "the rest": 4}, "shares_within_0.3_eV_of_the_conduction_band_bottom_percent": {"Se 4p": 21, "Cu 3d": 3, "the rest": 75}, "shares_of_the_highest_filled_state_percent": {"Se 4p": 57, "Cu 3d": 37, "Hg 5d": 3, "the rest": 3}, "shares_of_the_lowest_empty_state_percent": {"Se 4p": 10, "the rest": 90}}, "ground_state": {"method": "r²SCAN+rVV10", "program": "our DFT code", "energy_above_hull_meV_per_atom": 7, "magnetic_order": "none"}, "notes_on_the_results": {"notes": ["Part of Al 3p lies far down, among the s bands, which pull its lower mark down to −13.6 eV, and can pull its centre too, which comes out at −6.84 eV, so neither is given as a value.", "At the conduction-band bottom the band is so light that few k-points lie near it, so the shares within 0.3 eV of it may be off by 10 points.", "The rest of the states lies in shells that aren't named, such as most elements' outer s, or in no orbital, as between the atoms. At the conduction-band bottom it is so large that the named shells are a poor description. Most metals' empty p shells aren't projected on, so their neighbours' counts and shares take in part of that weight."]}, "run_times": {"this_property": ["Our DFT code, r²SCAN+rVV10 single point with density of states (8 atoms, 6×6×6 k-mesh, 11×11×11 k-mesh for the density of states): 36 s on 16 vCPUs (Intel Xeon)."]}}